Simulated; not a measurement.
{"material": "amorphous SiO₂/largely crystalline HfO₂ with an oxide layer of 75% Ge and 25% Pr", "family": "dipole layers between amorphous silica and largely crystalline hafnia", "design": {"dopant": "Ge", "codopant": "Pr", "share": 25}, "added_cations_1e14_per_cm2": {"Ge": 5.44, "Pr": 1.81}, "method": "Learned potentials made this structure. NEP89 quenched the two films, and PET-MAD relaxed them, and then, with every mass set to 25 u, melted the middle of the stack at 5000 K, held it at 3200 K for 4.5 ps, cooled it to 1400 K in 9 ps and then to 100 K, and relaxed it. r²SCAN in our DFT code at 500 eV (PAW, Γ point, dipole correction) then relaxed it for up to 12 steps, towards 0.12 eV/Å. Atoms tagged 0 stayed where the potentials put them, and those tagged 2 moved as one body. The undoped stacks' and crystalline oxides' values were calculated beforehand in our DFT code, with the same PAW files. A threshold shift is the vacuum step of a blank, which is the same stack with a layer of HfO₂, less this stack's. The learned potential is poor for open 4f shells, so it melted La in place of Pr, and only the DFT relaxation tells the two apart. There Pr is trivalent, with its 4f electrons held in the core, so their levels are left out of the gap.", "check_against_measurements": "This method missed its check: for six elements, differences between mean shifts were 0.32 V off, where 0.25 was allowed and predicting no change gives 0.44. That supports a large change's direction, and not its size. The other quantities are unchecked. No measured shift was compared for Ge. No measured shift was compared for Pr.", "limits": "There is no silicon channel, gate metal or fixed charge, and the layer was put at the interface by hand. The potentials have no explicit long-range electrostatics. PET-MAD's energies favour large dipoles more than r²SCAN's do, so it probably exaggerates differences between layers. The slab's free faces can set its gap. The melt's height is fixed by an assumed volume for each oxide, which the added thickness mostly repeats.", "note": "This is one small glass. Its step scatters from glass to glass by 0.6 to 1.2 V, depending on the layer, so only the mean of many is a prediction. A state's shares are as our DFT code divides it among the atoms, and another division would give other shares.", "caution": "Some of these results are doubtful; see the notes after them.", "zero_of_the_shifts": "The blank only adds HfO₂ to HfO₂, which should shift nothing, yet its vacuum step lies 0.26 ± 0.05 V from that of the stack with no layer, for an unknown cause. So the zero of these shifts is unsure by about that much, and those from the blank were mostly more negative than the measured ones. This layer's mean shift is negative from the blank and positive from the stack with no layer, so the calculation doesn't show which way it moves a threshold.", "threshold_shift_of_all_cells_V": {"mean": -0.194, "standard_error": 0.071, "cells": 126, "mean_from_the_stack_with_no_layer": 0.079}, "r2SCAN": {"vacuum_step_hafnia_less_silica_eV": -1.006, "slab_gap_eV": 3.922, "highest_filled_state_shares": {"O": 0.95, "Si": 0.02, "Hf": 0.0, "Ge": 0.01, "Pr": 0.01}, "lowest_empty_state_shares": {"O": 0.53, "Si": 0.07, "Hf": 0.06, "Ge": 0.2, "Pr": 0.13}, "threshold_shift_V": 0.007, "largest_force_left_eV_per_angstrom": 0.086, "dopants": {"Ge": {"effective_coordination_number": 4.11, "oxygen_bond_angstrom": 1.776, "share_of_its_oxygens_on_Si": 0.43, "share_of_its_oxygens_on_Hf": 0.52}, "Pr": {"effective_coordination_number": 4.84, "oxygen_bond_angstrom": 2.367, "share_of_its_oxygens_on_Si": 0.36, "share_of_its_oxygens_on_Hf": 0.64}}, "Si_O_Si_bridges": 40, "oxygens_on_one_Si": 16, "O_O_bonds": 0}, "structure_from_the_learned_potentials": {"cell_angstrom": [10.5, 10.5, 29.0], "elements": "O O Si Si Si Si O Si O O O Si O O O O O O O O Si Si Si Si O O O O O O O Si O O O O O O Si O Si O O O Si Si Si Si O O Si Si Si O O O Si O O O O O O Si Si Si O O O O O O Hf O O O Hf O Hf O O Hf Hf O Hf O O O O Hf O Hf Hf O O O O O O O O O O O O O O O O Hf O O Hf Hf O Hf O O O O Hf Hf Hf O Hf Hf Hf Hf O O O O O O Hf O O O O Hf Hf O O Hf Ge O O Ge O O O O O O O O O O Ge Ge Ge Pr Ge O Pr O O", "tags": "01000011111001110101001001000010001001101101101111101111101100010011000011211122222122212221112211222121211111121222211212121221121122211211212111111111111111111111111", "positions_angstrom": [[1.488, 1.186, 6.805], [3.626, 1.081, 10.155], [5.208, 3.607, 6.149], [2.001, 6.512, 8.37], [0.108, 1.765, 7.499], [2.524, 10.424, 6.579], [1.363, 1.745, 11.366], [8.13, 1.462, 11.23], [4.702, 5.697, 9.822], [3.471, 3.363, 11.334], [8.742, 2.919, 10.939], [10.142, 4.735, 7.799], [2.964, 9.984, 8.098], [5.302, 9.574, 9.716], [3.47, 8.196, 11.383], [9.436, 6.194, 13.29], [0.076, 7.246, 5.005], [8.005, 10.488, 14.578], [6.92, 10.474, 6.017], [7.736, 0.053, 18.529], [5.449, 0.636, 6.351], [6.545, 5.991, 6.29], [3.662, 6.563, 10.765], [3.738, 6.014, 6.014], [5.057, 3.62, 7.765], [6.627, 3.903, 9.831], [7.717, 6.801, 5.534], [5.443, 2.107, 5.672], [2.614, 6.814, 5.181], [1.752, 9.341, 5.647], [2.304, 6.78, 9.9], [5.653, 4.68, 8.828], [9.348, 0.839, 6.99], [1.266, 7.563, 7.373], [7.3, 0.846, 9.974], [9.539, 5.99, 6.978], [3.376, 6.123, 7.599], [0.815, 7.625, 12.123], [1.463, 4.091, 15.089], [9.103, 8.836, 6.12], [1.892, 8.777, 11.769], [0.236, 1.371, 9.085], [10.342, 3.314, 7.019], [9.495, 0.554, 11.358], [8.185, 4.22, 10.195], [9.23, 7.217, 5.934], [2.965, 1.837, 11.458], [8.52, 9.04, 15.081], [8.332, 5.541, 11.061], [9.028, 4.389, 8.867], [0.416, 0.7, 10.573], [4.172, 0.146, 8.976], [0.066, 7.297, 13.549], [2.17, 4.374, 13.647], [9.735, 8.555, 14.15], [6.781, 6.748, 12.747], [8.027, 5.746, 12.651], [7.96, 9.428, 8.214], [1.249, 9.767, 10.618], [7.466, 8.843, 10.772], [6.523, 4.466, 5.723], [3.907, 4.44, 5.586], [3.986, 0.092, 5.831], [7.022, 9.779, 9.557], [1.427, 7.761, 5.757], [8.323, 10.082, 6.788], [5.054, 3.646, 13.66], [3.815, 5.921, 12.227], [5.176, 6.732, 5.823], [1.083, 5.178, 8.41], [6.45, 5.825, 7.941], [5.37, 0.556, 7.971], [5.638, 9.779, 18.59], [3.858, 5.949, 18.179], [7.594, 4.26, 22.173], [9.703, 1.657, 16.449], [4.061, 1.826, 19.897], [9.436, 2.722, 19.538], [7.595, 8.04, 23.551], [0.6, 6.794, 21.97], [4.095, 4.265, 22.182], [5.846, 5.376, 22.456], [4.093, 8.043, 23.557], [6.966, 2.458, 15.241], [5.845, 0.132, 22.464], [0.595, 4.264, 22.182], [9.345, 1.494, 23.944], [2.389, 3.085, 19.996], [2.344, 1.499, 23.952], [4.095, 2.795, 23.575], [5.845, 1.496, 23.942], [7.521, 6.497, 19.814], [5.27, 8.604, 15.645], [2.145, 0.139, 15.789], [2.345, 9.192, 23.988], [2.345, 3.944, 23.995], [1.213, 2.777, 17.831], [0.626, 5.414, 18.331], [9.341, 3.94, 23.993], [0.598, 9.518, 22.172], [4.087, 1.546, 21.989], [4.341, 8.692, 17.364], [2.343, 6.749, 23.935], [2.365, 5.005, 16.208], [7.593, 1.542, 21.987], [6.074, 2.878, 20.128], [2.335, 5.832, 20.247], [6.156, 10.232, 16.653], [7.226, 2.513, 17.903], [2.514, 9.41, 18.217], [9.055, 9.352, 16.605], [4.083, 6.794, 21.971], [7.734, 0.979, 16.3], [0.597, 8.042, 23.556], [5.847, 9.188, 23.983], [2.345, 0.138, 22.469], [7.595, 9.514, 22.165], [4.384, 3.374, 18.317], [6.147, 7.937, 19.34], [4.093, 9.519, 22.172], [9.606, 9.529, 18.551], [0.595, 2.795, 23.576], [2.491, 4.533, 18.436], [9.346, 6.744, 23.924], [0.779, 1.769, 19.781], [9.345, 5.375, 22.456], [2.344, 5.382, 22.46], [4.256, 6.887, 19.826], [2.329, 0.527, 20.332], [5.848, 3.941, 23.994], [5.791, 0.386, 20.319], [9.296, 5.573, 20.382], [5.843, 6.747, 23.922], [0.597, 1.546, 21.989], [7.595, 2.793, 23.572], [3.57, 8.706, 19.717], [9.53, 0.271, 20.282], [9.344, 9.185, 23.982], [1.872, 7.882, 17.038], [7.778, 1.617, 19.848], [9.346, 0.132, 22.465], [7.185, 5.131, 18.267], [7.593, 6.788, 21.968], [0.416, 6.715, 19.813], [3.689, 4.282, 12.813], [1.201, 6.824, 14.576], [5.771, 5.568, 20.388], [6.085, 3.775, 18.592], [0.827, 0.328, 18.049], [7.744, 4.299, 13.325], [3.986, 0.546, 18.363], [3.419, 1.335, 12.945], [1.756, 2.495, 15.26], [0.842, 8.609, 19.287], [1.991, 9.585, 13.167], [4.523, 9.846, 14.289], [10.434, 4.377, 15.422], [7.155, 8.118, 15.086], [0.998, 1.487, 16.523], [6.688, 2.969, 13.623], [2.435, 6.804, 15.816], [9.397, 4.007, 17.37], [2.942, 0.138, 14.175], [4.0, 7.131, 15.134], [5.943, 8.68, 12.317], [7.054, 1.639, 12.464], [8.998, 7.711, 19.077]]}, "structure_after_r2SCAN": {"cell_angstrom": [10.5, 10.5, 29.0], "elements": "O O Si Si Si Si O Si O O O Si O O O O O O O O Si Si Si Si O O O O O O O Si O O O O O O Si O Si O O O Si Si Si Si O O Si Si Si O O O Si O O O O O O Si Si Si O O O O O O Hf O O O Hf O Hf O O Hf Hf O Hf O O O O Hf O Hf Hf O O O O O O O O O O O O O O O O Hf O O Hf Hf O Hf O O O O Hf Hf Hf O Hf Hf Hf Hf O O O O O O Hf O O O O Hf Hf O O Hf Ge O O Ge O O O O O O O O O O Ge Ge Ge Pr Ge O Pr O O", "tags": "01000011111001110101001001000010001001101101101111101111101100010011000011211122222122212221112211222121211111121222211212121221121122211211212111111111111111111111111", "positions_angstrom": [[1.488, 1.186, 6.805], [3.688, 1.145, 10.114], [5.208, 3.607, 6.149], [2.001, 6.512, 8.37], [0.108, 1.765, 7.499], [2.524, 10.424, 6.579], [1.512, 1.811, 11.374], [8.251, 1.386, 11.251], [4.703, 5.7, 9.752], [3.678, 3.422, 11.307], [8.777, 2.847, 10.845], [10.142, 4.735, 7.799], [2.964, 9.984, 8.098], [5.29, 9.561, 9.69], [3.612, 8.164, 11.249], [9.89, 6.076, 13.296], [0.076, 7.246, 5.005], [8.671, 10.514, 14.692], [6.92, 10.474, 6.017], [8.419, 0.049, 18.505], [5.449, 0.636, 6.351], [6.545, 5.991, 6.29], [3.698, 6.543, 10.71], [3.738, 6.014, 6.014], [5.057, 3.62, 7.765], [6.643, 3.969, 9.871], [7.717, 6.801, 5.534], [5.443, 2.107, 5.672], [2.614, 6.814, 5.181], [1.752, 9.341, 5.647], [2.304, 6.705, 9.915], [5.653, 4.68, 8.828], [9.348, 0.839, 6.99], [1.266, 7.563, 7.373], [7.35, 0.722, 10.08], [9.539, 5.99, 6.978], [3.376, 6.123, 7.599], [1.125, 7.616, 12.126], [2.008, 4.146, 15.136], [9.103, 8.836, 6.12], [2.115, 8.822, 11.752], [0.309, 1.388, 9.09], [10.342, 3.314, 7.019], [9.653, 0.54, 11.361], [8.225, 4.202, 10.212], [9.23, 7.217, 5.934], [3.12, 1.909, 11.446], [9.096, 9.031, 15.182], [8.493, 5.451, 11.158], [9.007, 4.422, 8.852], [0.563, 0.749, 10.585], [4.172, 0.146, 8.976], [0.492, 7.208, 13.578], [2.579, 4.421, 13.634], [10.201, 8.47, 14.174], [7.19, 6.637, 13.033], [8.415, 5.646, 12.78], [7.96, 9.428, 8.214], [1.42, 9.824, 10.655], [7.413, 8.656, 10.72], [6.523, 4.466, 5.723], [3.907, 4.44, 5.586], [3.986, 0.092, 5.831], [7.009, 9.697, 9.581], [1.427, 7.761, 5.757], [8.323, 10.082, 6.788], [5.456, 3.706, 13.59], [4.153, 5.98, 12.169], [5.176, 6.732, 5.823], [1.083, 5.178, 8.41], [6.45, 5.825, 7.941], [5.37, 0.556, 7.971], [6.315, 9.74, 18.606], [4.573, 5.941, 18.177], [8.33, 4.233, 22.177], [10.311, 1.696, 16.516], [4.788, 1.819, 19.905], [10.163, 2.685, 19.617], [8.331, 8.014, 23.556], [1.336, 6.768, 21.974], [4.831, 4.239, 22.186], [6.581, 5.35, 22.46], [4.829, 8.017, 23.561], [7.287, 2.402, 15.309], [6.581, 0.106, 22.468], [1.331, 4.238, 22.186], [10.08, 1.468, 23.948], [3.112, 3.068, 20.002], [3.08, 1.473, 23.956], [4.83, 2.769, 23.58], [6.581, 1.47, 23.946], [8.261, 6.504, 19.834], [5.859, 8.718, 15.612], [2.716, 0.165, 15.736], [3.081, 9.165, 23.992], [3.08, 3.918, 23.999], [1.884, 2.78, 17.864], [1.355, 5.43, 18.351], [10.077, 3.914, 23.998], [1.333, 9.492, 22.176], [4.823, 1.52, 21.993], [5.012, 8.674, 17.345], [3.079, 6.723, 23.939], [3.003, 5.067, 16.168], [8.329, 1.516, 21.991], [6.796, 2.858, 20.173], [3.073, 5.814, 20.252], [6.75, 10.292, 16.661], [7.955, 2.558, 17.956], [3.206, 9.409, 18.238], [9.766, 9.263, 16.658], [4.819, 6.768, 21.975], [8.307, 1.052, 16.331], [1.332, 8.015, 23.561], [6.583, 9.161, 23.988], [3.081, 0.111, 22.474], [8.331, 9.488, 22.17], [5.115, 3.383, 18.36], [6.87, 7.91, 19.345], [4.829, 9.492, 22.176], [10.313, 9.52, 18.555], [1.33, 2.768, 23.58], [3.205, 4.536, 18.435], [10.082, 6.718, 23.928], [1.51, 1.754, 19.802], [10.081, 5.349, 22.46], [3.08, 5.355, 22.465], [4.982, 6.861, 19.831], [3.047, 0.494, 20.334], [6.584, 3.915, 23.998], [6.516, 0.358, 20.318], [10.027, 5.547, 20.382], [6.579, 6.721, 23.926], [1.332, 1.52, 21.993], [8.33, 2.766, 23.576], [4.357, 8.706, 19.689], [10.215, 0.228, 20.295], [10.079, 9.159, 23.986], [2.521, 7.932, 16.997], [8.486, 1.582, 19.864], [10.082, 0.105, 22.469], [7.946, 5.129, 18.305], [8.329, 6.762, 21.972], [1.139, 6.714, 19.831], [4.067, 4.306, 12.773], [1.715, 6.823, 14.548], [6.504, 5.528, 20.376], [6.806, 3.807, 18.664], [1.515, 0.331, 18.052], [8.205, 4.175, 13.434], [4.679, 0.546, 18.373], [3.682, 1.398, 12.888], [2.337, 2.562, 15.303], [1.582, 8.602, 19.302], [2.424, 9.574, 13.139], [5.037, 9.878, 14.146], [11.004, 4.437, 15.525], [7.731, 8.134, 15.275], [1.608, 1.51, 16.537], [7.046, 2.93, 13.694], [3.012, 6.863, 15.739], [10.1, 4.004, 17.542], [3.425, 0.134, 14.1], [4.542, 7.27, 15.0], [5.93, 8.245, 12.287], [7.3, 1.582, 12.564], [9.744, 7.712, 19.143]]}, "notes_on_the_results": {"known_limit": "Where our DFT code holds a lanthanide's 4f shell in the core, it uses pslibrary's PAW files with an added f projector. That projector was set by agreement with VASP, so a repeat in VASP isn't wholly independent. "}, "run_times": ["melt and quench of 2 cells with the learned potential PET-MAD, 64 runs (167 atoms): 2,354 to 7,652 s each on 4 vCPUs (AMD EPYC, Intel Xeon).", "r²SCAN relaxation in our DFT code, 128 runs (167 atoms): 115 to 1,089 s each on 16 vCPUs (AMD EPYC, Intel Xeon).", "HSE06 single point in our DFT code, 4 runs (167 atoms): 449 to 905 s each on 16 vCPUs (AMD EPYC, Intel Xeon)."]}